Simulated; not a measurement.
{"formula": "ErSb", "space_group": "Fm-3m", "property": "Seebeck coefficient against doping and temperature", "of": {"carriers": "holes"}, "method": {"name": "Boltzmann equation at a constant relaxation time, on HSE06's bands without spin–orbit coupling, as our own script fitted them to its levels and r²SCAN's", "program": "Our DFT code and BoltzTraP2 26.3.1", "known_error": "In our tests on five undoped semimetals at 300 K, it had the wrong sign in two, and missed the measured coefficients by 8 to 79 μV/K, while it gave another, Fe₂VAl, a false gap of about 1 eV. In later tests with our DFT code on ScAs and WSi₂, whose bands overlap by over 1 eV, it had the right signs, and missed their small coefficients by up to 7 μV/K. Our only test on a doped crystal whose bands overlap by over 0.1 eV in r²SCAN was Cu₃SbSe₄, which is really a semiconductor, and there it missed measured coefficients by up to 370 μV/K. Those tests were with spin–orbit coupling."}, "notes": ["Each mass is that of one parabolic band with as many holes and the same conductivity or Seebeck coefficient. Those are of the holes alone, and count the undoped crystal's own among them.", "While one sign of carrier conducts, the coefficient depends on how the relaxation time changes with energy, and not on its length. The second set of values has scattering in proportion to the density of states, which in doped crystals missed measurements by more, nearly always falling short, and sometimes had the wrong sign. Among undoped semimetals it had the measured sign in CoSi, NbP, NbAs, TaAs and ScAs, but on r²SCAN's bands not in Fe₂VAl.", "Doping only moves the Fermi level in the static crystal's bands, which is crude at 10²¹ per cm³. Phonon drag and polarons are left out, and whether the crystal can be so doped or so heated isn't calculated.", "The remaining notes are on the crystal's structure and ground state.", "Er is calculated as trivalent, with its 4f electrons held in the core, so their moment and levels are left out. Its PAW file is pslibrary's, regenerated with an added f projector that was set by agreement with VASP.", "The ground state's values with spin–orbit coupling are our DFT code's without it, plus the changes that VASP finds in r²SCAN, since our DFT code can't add it with our PAW files that hold 4f electrons in the core."], "caution": "Some of these results are doubtful; see the notes after them.", "values": {"net_doping_per_cm3": [1e+18, 1e+19, 1e+20, 1e+21], "seebeck_coefficient_microvolt_per_K": {"300 K": [-5, -5, -4, 4], "600 K": [-9, -9, -8, 8], "900 K": [-13, -13, -11, 12]}, "seebeck_coefficient_with_scattering_by_density_of_states_microvolt_per_K": {"300 K": [-2, -2, -2, 2], "600 K": [-3, -3, -3, 3], "900 K": [-4, -4, -4, 2]}, "conductivity_over_relaxation_time_1e18_per_ohm_m_s": {"300 K": [120, 120, 120, 110], "600 K": [120, 120, 120, 110], "900 K": [120, 120, 120, 120]}, "undoped_seebeck_coefficient_microvolt_per_K": {"300 K": -5, "600 K": -9, "900 K": -13}, "undoped_seebeck_coefficient_with_scattering_by_density_of_states_microvolt_per_K": {"300 K": -2, "600 K": -3, "900 K": -4}, "undoped_conductivity_over_relaxation_time_1e18_per_ohm_m_s": {"300 K": 120, "600 K": 120, "900 K": 120}, "undoped_carriers_of_each_sign_per_cm3": {"300 K": 4.3e+20, "600 K": 4.4e+20, "900 K": 4.7e+20}, "fermi_level_below_the_valence_band_top_eV": {"300 K": [0.64, 0.65, 0.67, 0.94], "600 K": [0.65, 0.65, 0.67, 0.94], "900 K": [0.65, 0.65, 0.68, 0.94]}, "conductivity_mass_in_electron_masses": {"300 K": [0.22, 0.22, 0.22, 0.29], "600 K": [0.22, 0.22, 0.23, 0.29], "900 K": [0.23, 0.23, 0.23, 0.3]}, "seebeck_mass_in_electron_masses": {"300 K": [0.33, 0.33, 0.34, 0.44], "600 K": [0.34, 0.34, 0.35, 0.43], "900 K": [0.35, 0.35, 0.35, 0.43]}, "highest_power_factor_over_relaxation_time_1e10_W_per_m_K2_s": {"300 K": 0.18, "600 K": 0.8, "900 K": 1.7}, "doping_at_that_power_factor_per_cm3": {"300 K": 1e+21, "600 K": 1e+21, "900 K": 1e+21}, "seebeck_coefficient_at_that_power_factor_microvolt_per_K": {"300 K": 4, "600 K": 8, "900 K": 12}, "overlap_of_these_bands_eV": 1.05}, "structure": {"cell": {"a": 6.107}, "sites": [["Er", "4a", 0, 0, 0], ["Sb", "4b", 0.5, 0.5, 0.5]], "relaxed_in": "r²SCAN+rVV10", "starting_structure": "a measured one from the Crystallography Open Database"}, "ground_state": {"method": "r²SCAN+rVV10", "program": "our DFT code", "energy_above_hull_meV_per_atom": 0, "magnetic_order_without_4f_moments": "none"}, "notes_on_the_results": {"notes": ["The bands are r²SCAN's, corrected by a fit to HSE06's own levels at 58 k-points. Near the edges the fit misses a point that is left out of it by about 1 meV, on average.", "The bands have an overlap of 1.05 eV, against an overlap of 1.05 eV in r²SCAN. A narrow gap or an overlap can change much with the method, and these results with it. The 4f electrons of Er are held in the core. That leaves out their moments, which would scatter the carriers, and their levels, which may lie in the gap and trap them.", "Within 0.3 eV of their top, the valence bands have maxima at Γ (one valley, shared by 3 bands).", "These bands leave out spin–orbit coupling, which our DFT code can't give with the PAW files that we made to hold 4f in the core. It would change the coefficient wherever it splits or moves a band's edge, and may well split the holes', which several bands share. In VASP's r²SCAN, the bands have an overlap of 1.33 eV with it, and an overlap of 1.04 eV without.", "BoltzTraP2 interpolated the bands from 576 k-points that symmetry leaves distinct, and misses further points in and around the overlap by about 2 meV.", "If the real crystal has a gap, even HSE06 may leave it too narrow or closed, since the structure was relaxed without one, which can move the bonds that set it.", "The undoped crystal's own electrons and holes change the coefficient by 10 μV/K or more up to 10²⁰ per cm³ at 300 K, up to 10²¹ at 600 K and up to 10²¹ at 900 K, and the second set's often at heavier doping and lower temperature too. Those values, of which some even have their sign reversed, hang on the overlap, and on giving electrons and holes the same relaxation time.", "The undoped values hang on the overlap, and the coefficient above all on the assumption that electrons and holes have the same relaxation time.", "The highest power factor is sought among the dopings of 10¹⁷ to 10²¹ per cm³ that give the coefficient the carriers' own sign, and leave the Fermi level within 0.5 eV of the overlap. At 300, 600 and 900 K it is still rising at one of those limits. At 300, 600 and 900 K its coefficient is under 100 μV/K in size, so the carriers' own conduction of heat would leave a poor thermoelectric."]}, "run_times": {"this_property": ["Our DFT code, r²SCAN single point, 2 runs (2 atoms): 5 s (6×6×6 k-mesh) and 8 s (16×16×16 k-mesh) on 4 vCPUs.", "Our DFT code, r²SCAN single point with band energies, 7 runs (2 atoms): from 5 s (1,024 k-points, bands at 14 k-points) to 10 s (1,024 k-points, bands at 245 k-points) on 4 vCPUs, summing to 48 s.", "Gaussian-process model of a hybrid's correction to the bands, 3 runs: 2 s each on 4 vCPUs (AMD EPYC), summing to 6 s.", "Our DFT code, HSE06 single point with band energies, 2 runs (2 atoms, 5×5×5 k-mesh, light settings): 33 s (bands at 28 k-points) and 38 s (bands at 20 k-points) on 16 vCPUs (AMD EPYC).", "BoltzTraP2, band interpolation and Boltzmann transport (2 atoms, 6 bands, 576 irreducible k-points): 40 s on 4 vCPUs (AMD EPYC).", "BoltzTraP2, band interpolation and search for valleys (2 atoms, 6 bands, 576 irreducible k-points): 41 s on 4 vCPUs (AMD EPYC).", "Together these used 29 vCPU-minutes."]}}